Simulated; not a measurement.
{"film": "amorphous In–Ga–Zn oxide (In:Ga:Zn = 1:3:2)", "defect": "one H in an oxygen vacancy", "method": "Plane-wave PAW DFT in VASP 6.6.1, with the potentials In_d, Ga_d_GW, Zn, O and H, at 450 eV, in a periodic amorphous cell of about 72 metal atoms, made self-consistent at the one k-point (¼, ¼, ¼). Each run begins with a rough one in PBEsol, which in a charged cell gives a BRMIX warning, as it starts from neutral atoms. Every run is a single point at a structure that r²SCAN relaxed in our DFT code, in a cell that a learned potential had quenched. A defect's structure is a minimum from a search about one site. It needn't be the lowest there, nor its charge the stable one. The cell has one defect for about 100 O, and a uniform background cancels any charge. Its O are matched to the perfect film's by the least movement, which also names any vacant site, and a distance from the defect is from the nearest of that site and its H. r²SCAN and LAK are meta-GGAs, and HSE06 is a screened hybrid. A quadrupole coupling, as NMR sees it, is C_Q = eQV_zz/h, where V_zz is the largest principal value in size of the electric field gradient at the nucleus, with the atoms at rest and no spin. η is that tensor's asymmetry, from 0 to 1, and near 1 the sign of C_Q means little. Q is 2.85783 for ²H, −25.58 for ¹⁷O, 772 for ¹¹⁵In, 107 for ⁷¹Ga and 122 for ⁶⁷Zn, in mb (Pyykkö, Mol. Phys. 116, 1328, 2018), the last good to 8%. The cores are frozen, so their polarisation is left out. The atoms described are any H, any hydroxyl's O, the nearest metal to any H on metal and, where electrons are trapped, the nearby metal or pair of metals whose spheres gain most s electrons in r²SCAN. Beside an H, those must also match the metals that hold the electrons in our DFT code. If that leaves no O or no metal, the most changed one is added, which is that within 4 Å whose 1s level the defect moves most, up or down. In, Ga and Zn count as bonded to O within 2.65, 2.35 and 2.5 Å, and to H within 2.45, 2.2 and 2.25, and H to O within 1.3.", "film's_making": "The film is modelled by 8 cubic, periodic and stoichiometric cells of 168 atoms, with no surface and no hydrogen of their own. A learned potential cooled each from a melt, at 10 K/ps from 1,900 to 700 K, at no pressure. r²SCAN relaxed the cells to zero pressure, though a cube keeps a shear stress of about 1 GPa, and aged them: it put a vacancy (neutral, and +2) or a proton at each O, or a hydride beside each metal atom, relaxed, undid that and relaxed again, and kept any form that was over 0.04 eV lower with no O–O or metal–metal bond. A wider search can still find lower ones. A sputtered or ALD film isn't made so, and its structure may differ.", "known_errors": "Against PySCF's r²SCAN with all electrons in 11 small molecules, the gradients at In, Ga and Zn were on average 10 to 12% too small with the usual potentials, and 2 to 4% with semicore ones, which free the next s and p shells. With either they were about 4% too small at O, and 3% too large at H. In four cells of amorphous InGaZnO₄, semicore potentials raised In's by 10%, Ga's by 9% and Zn's by 4%. No value here is corrected for that. In five defects' cells with the usual potentials, a cutoff of 600 eV or four k-points moved an element's in r²SCAN by under 1% on average. No larger cell was tried, and no second code has repeated a film.", "lab_check": "Against seven measured couplings of Zn, Ga and O in crystalline oxides and hydroxides, r²SCAN's median miss was 20%, which misses our bar of 15%, LAK's 20% and HSE06's 18%. r²SCAN's were 20 to 26% too small at three Ga, 43% at the one Zn, and up to 17% too large at three O. With semicore potentials, which we tried afterwards, its median miss was 18%. We found none at In or H, or in a film.", "series": "Quadrupole couplings: single H atoms in oxygen vacancies in amorphous In–Ga–Zn oxide (In:Ga:Zn = 1:3:2)", "cell": {"name": "cell 5, site 78", "atoms_with_no_defect": "In12 Ga36 Zn24 O96", "side_Å": 12.89, "film's_density_g/cm³": 5.48}, "charge": "+1", "hydrogen_is": "H on metal", "metals_about_the_vacant_site_in_the_perfect_film": "InGaZn2", "atoms_within_4_Å_of_the_defect_or_described_below,_by_their_numbers_in_this_cell,_xyz_in_Å": "the vacant site: 0.69 0.07 -0.36; H 167: 0.00 0.00 0.00; Ga 28: 0.07 1.54 0.23; Zn 61: -0.55 -1.30 -1.29; Zn 69: 1.97 -1.46 0.80; O 96: 1.39 2.23 -0.92; O 166: 0.66 -2.41 -0.34; O 145: 3.02 0.23 0.84; O 136: -2.36 -0.92 -0.88; In 2: 3.19 0.94 -1.13; O 88: 0.67 1.95 1.95; O 148: -2.15 0.10 1.89; O 157: -1.18 2.57 -0.74; Zn 52: -0.90 -1.35 2.47; O 155: 3.07 -1.04 -1.73; O 147: 1.08 -1.00 2.62; O 144: 0.22 -1.46 -3.04; Ga 16: -3.37 -0.31 0.58; Ga 35: 1.99 -1.89 -2.95; Ga 40: 1.30 0.76 3.25; Ga 23: 0.04 3.31 -2.15; O 72: -1.21 -3.10 1.87; Zn 48: -0.70 -3.76 0.16; O 82: 3.22 -2.96 0.10", "nuclei": [{"nucleus": "²H of atom 167", "is": "an H on metal", "neighbours_(and_how_many_O_each_metal_has)": "Ga at 1.56 Å (3 O), Zn at 1.91 Å (3 O); nearest O at 2.53 and 2.68 Å", "C_Q_MHz": {"r²SCAN": 0.086, "LAK": 0.09, "HSE06": 0.087}, "η": {"r²SCAN": 0.12, "LAK": 0.12, "HSE06": 0.13}}, {"nucleus": "¹⁷O of atom 166", "is": "the most changed O within 4 Å", "neighbours_(and_how_many_O_each_metal_has)": "Zn at 1.90 Å (3 O), Zn at 1.98 Å (4 O), Zn at 1.98 Å (4 O), Zn at 2.07 Å (4 O)", "from_the_defect_Å": 2.48, "in_the_perfect_film": "Zn at 1.91 Å (4 O), Zn at 1.94 Å (4 O), Zn at 1.97 Å (4 O), Zn at 2.01 Å (5 O)", "moved_from_there_Å": 0.16, "in_the_perfect_film_in_r²SCAN": {"C_Q_MHz": 1.87, "η": 0.81}, "C_Q_MHz": {"r²SCAN": 3.09, "LAK": 2.94, "HSE06": 3.2}, "η": {"r²SCAN": 0.36, "LAK": 0.4, "HSE06": 0.34}}, {"nucleus": "⁷¹Ga of atom 28", "is": "the nearest metal to an H on metal", "neighbours": "O at 1.87, 1.88 and 1.89 Å; H at 1.56 Å; nearest metal Ga at 2.97 Å", "from_the_defect_Å": 1.56, "in_the_perfect_film": "O at 1.79, 1.86, 1.87 and 1.91 Å; nearest metal Ga at 2.97 Å", "moved_from_there_Å": 0.09, "in_the_perfect_film_in_r²SCAN": {"C_Q_MHz": 22.3, "η": 0.6}, "C_Q_MHz": {"r²SCAN": 17.8, "LAK": 17.7, "HSE06": 18.3}, "η": {"r²SCAN": 0.85, "LAK": 0.84, "HSE06": 0.82}}], "other_atoms_within_4_Å": {"columns": "the atom (and its neighbours), its distance from the defect in Å, C_Q in MHz in the perfect film in r²SCAN, the same here in r²SCAN, LAK and HSE06, and η here in r²SCAN", "rows": ["Zn 61 (3 O and 1 H, was 4 O) 1.91 11.7 40.0 40.6 40.8 0.41", "Zn 69 (4 O, was 5 O) 2.31 -18.3 27.1 27.7 27.2 0.65", "O 96 (In2Ga2) 2.34 -0.74 1.19 1.02 1.35 0.76", "O 145 (InGaZn) 2.63 5.22 5.33 5.03 5.48 0.58", "O 136 (Ga2Zn) 2.68 4.87 5.01 4.67 5.20 0.51", "In 2 (5 O, was 6 O) 2.76 214 353 350 370 0.44", "O 88 (Ga3) 2.84 6.18 6.16 5.75 6.39 0.44", "O 148 (Ga2Zn) 2.87 3.76 4.10 3.79 4.28 0.22", "O 157 (Ga2Zn2) 2.93 -2.74 2.82 2.67 2.98 0.72", "Zn 52 (4 O) 2.95 18.6 18.1 18.4 18.3 0.75", "O 155 (InGa2) 2.97 5.41 5.43 5.15 5.60 0.46", "O 147 (GaZn3) 3.00 2.79 2.83 2.73 2.90 0.52", "O 144 (InGaZn) 3.12 5.56 5.43 4.96 5.67 0.21", "Ga 16 (4 O) 3.43 16.2 18.2 18.1 18.7 0.36", "Ga 35 (4 O) 3.50 16.5 13.5 13.6 14.0 0.93", "Ga 40 (4 O) 3.58 7.6 8.5 8.5 8.6 0.61", "Ga 23 (5 O) 3.77 11.8 -9.1 -9.2 -9.5 0.79", "O 72 (GaZn2) 3.82 4.84 5.01 4.61 5.24 0.18", "Zn 48 (4 O) 3.83 30.1 25.3 25.8 25.7 0.47", "O 82 (Ga2Zn2) 3.97 -1.63 1.33 1.33 1.32 0.70"]}, "run_times": ["r²SCAN ground state, with core levels and field gradients, in VASP, 2 runs (168 atoms): 504 to 759 s each on 16 vCPUs (Intel Xeon).", "LAK ground state, with core levels and field gradients, in VASP (168 atoms): 1,032 s on 16 vCPUs (AMD EPYC).", "HSE06 ground state, with core levels and field gradients, in VASP (168 atoms): 3,375 s on 16 vCPUs (AMD EPYC)."]}